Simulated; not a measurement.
{"material": "amorphous Ta₀.₆Mg₀.₄O₁.₉ on GaN", "family": "amorphous insulators on GaN and silicon carbide", "design": {"channel": "GaN", "host": "Ta", "guest": "Mg", "share": 0.4, "nitrogen": 0}, "what": "one periodic stack of amorphous Ta₀.₆Mg₀.₄O₁.₉ and GaN(0001), with two interfaces", "formula": "Ga120Mg16Ta24H18N120O85", "method": "Quenched from the melt with the learned potential PET-MAD, and partly relaxed in r²SCAN with the channel's inner planes held. The barriers use this stack's line-up, HSE06 edges for the channel, and dielectric-dependent PBE0 edges for the vibrating glass. The channel is two mirrored halves, whose backs are capped with hydrogen and face each other across a gap.", "check_against_measurements": {"summary": "Barriers for holes were compared with 18 photoemission values from three groups, mostly of simple oxides on GaN. A change of insulator within one group's values was 0.63 eV off, against 1.03 eV for predicting no change, but among the metal oxides alone it was hardly better than predicting no change. Barriers for electrons failed the same check (1.6 eV off, no better than no change), and oxynitrides, the interface's own dipole and the other properties are unchecked.", "properties": {"barrier for holes": {"bar": "missed, with an error in a change of 0.63 eV, where 0.5 was allowed and predicting no change gives 1.03", "least_change_taken_as_resolved": "0.65 eV"}}, "failed": {"barrier for electrons": "an error in a change of 1.63 eV, against a bar of 0.50 and 1.60 for predicting no change"}}, "known_limit": "Against 12 measured cases on GaN and SiC, ten of this method's conduction edges were within about 0.8 eV, as often high as low. MgO's was about 3 eV too low, and that of an oxide of Al and Ti 1.5 eV too high. So a change in the barrier for electrons between insulators was no better than predicting none.", "caveats": ["By our own rule, a cell is partly crystallised if its cations' strongest Bragg peak is over half a perfect crystal's. Glassy ones have 0.15 to 0.4 of it, and some lie between.", "The hybrid's gaps of these glasses can miss those of real films by about 2 eV either way. Silica's is 9.9 eV against a measured 8.9 (Afanas'ev and Stesmans, 2000), and MgO's barriers on GaN are 2.3 eV for holes and 0.1 for electrons, against a measured 1.2 and 2.8 (Supardan and colleagues, 2019)."], "against_photoemission": "This very pair wasn't compared. In the check's Ta₂O₅ on GaN, the insulator's conduction edge over the channel's valence edge is 0.78 eV above one group's measured value, and the barrier for holes is 0.44 eV above one group's measured value. This design may miss by another amount.", "quench_ps": 13.8, "partly_crystallised": false, "strongest_bragg_peak_of_the_cations": 0.32, "barriers_ev": {"electrons": 1.71, "holes": 1.411}, "r2scan_gap_at_one_k_point_ev": 2.413, "largest_force_left_ev_angstrom": 0.094, "structure_from_learned_potential": {"lattice_angstrom": [[9.567, 5.524, 0.0], [-9.567, 5.524, 0.0], [0.0, 0.0, 46.187]], "sites_fractional": [["Ga", 0.0025, 0.514, 0.6084], ["Ga", 0.1695, 0.8419, 0.6059], ["Ga", 0.0003, 0.003, 0.6078], ["Ga", 0.1669, 0.3387, 0.6064], ["Ga", 0.3337, 0.6749, 0.6059], ["Ga", 0.3325, 0.1713, 0.6078], ["Ga", 0.4987, 0.5077, 0.6078], ["Ga", 0.667, 0.8384, 0.6076], ["Ga", 0.5053, 0.0106, 0.608], ["Ga", 0.6692, 0.3372, 0.6082], ["Ga", 0.8304, 0.6703, 0.6077], ["Ga", 0.8375, 0.1723, 0.6056], ["N", 0.1684, 0.6749, 0.5926], ["N", 0.338, 0.0083, 0.5934], ["N", 0.1653, 0.1707, 0.5935], ["N", 0.3336, 0.5062, 0.5929], ["N", 0.5021, 0.8412, 0.5938], ["N", 0.5009, 0.3395, 0.5955], ["N", 0.6651, 0.6711, 0.5933], ["N", 0.8352, 0.0035, 0.5935], ["N", 0.6711, 0.1735, 0.5928], ["N", 0.8326, 0.5053, 0.5938], ["N", 0.9983, 0.8358, 0.5938], ["N", 0.0019, 0.3443, 0.5943], ["Ga", 0.1666, 0.6673, 0.5509], ["Ga", 0.3346, 0.0012, 0.5512], ["Ga", 0.1663, 0.1668, 0.5513], ["Ga", 0.3338, 0.5009, 0.551], ["Ga", 0.5006, 0.8347, 0.5514], ["Ga", 0.5004, 0.3343, 0.552], ["Ga", 0.6664, 0.6671, 0.5513], ["Ga", 0.8336, 0.9999, 0.5512], ["Ga", 0.6669, 0.1674, 0.551], ["Ga", 0.8333, 0.5005, 0.5516], ["Ga", 0.9993, 0.8332, 0.5513], ["Ga", 0.0004, 0.3354, 0.5515], ["N", 0.0, 0.5, 0.5374], ["N", 0.1667, 0.8333, 0.5374], ["N", 0.0, 0.0, 0.5374], ["N", 0.1667, 0.3333, 0.5374], ["N", 0.3333, 0.6667, 0.5374], ["N", 0.3333, 0.1667, 0.5374], ["N", 0.5, 0.5, 0.5374], ["N", 0.6667, 0.8333, 0.5374], ["N", 0.5, 0.0, 0.5374], ["N", 0.6667, 0.3333, 0.5374], ["N", 0.8333, 0.6667, 0.5374], ["N", 0.8333, 0.1667, 0.5374], ["Ga", 0.0, 0.5, 0.495], ["Ga", 0.1667, 0.8333, 0.495], ["Ga", 0.0, 0.0, 0.495], ["Ga", 0.1667, 0.3333, 0.495], ["Ga", 0.3333, 0.6667, 0.495], ["Ga", 0.3333, 0.1667, 0.495], ["Ga", 0.5, 0.5, 0.495], ["Ga", 0.6667, 0.8333, 0.495], ["Ga", 0.5, 0.0, 0.495], ["Ga", 0.6667, 0.3333, 0.495], ["Ga", 0.8333, 0.6667, 0.495], ["Ga", 0.8333, 0.1667, 0.495], ["N", 0.1667, 0.6667, 0.4812], ["N", 0.3333, 1.0, 0.4812], ["N", 0.1667, 0.1667, 0.4812], ["N", 0.3333, 0.5, 0.4812], ["N", 0.5, 0.8333, 0.4812], ["N", 0.5, 0.3333, 0.4812], ["N", 0.6667, 0.6667, 0.4812], ["N", 0.8333, 1.0, 0.4812], ["N", 0.6667, 0.1667, 0.4812], ["N", 0.8333, 0.5, 0.4812], ["N", 0.0, 0.8333, 0.4812], ["N", 1.0, 0.3333, 0.4812], ["Ga", 0.1667, 0.6667, 0.4388], ["Ga", 0.3333, 1.0, 0.4388], ["Ga", 0.1667, 0.1667, 0.4388], ["Ga", 0.3333, 0.5, 0.4388], ["Ga", 0.5, 0.8333, 0.4388], ["Ga", 0.5, 0.3333, 0.4388], ["Ga", 0.6667, 0.6667, 0.4388], ["Ga", 0.8333, 1.0, 0.4388], ["Ga", 0.6667, 0.1667, 0.4388], ["Ga", 0.8333, 0.5, 0.4388], ["Ga", 0.0, 0.8333, 0.4388], ["Ga", 1.0, 0.3333, 0.4388], ["N", 0.0, 0.5, 0.4249], ["N", 0.1667, 0.8333, 0.4249], ["N", 0.0, 0.0, 0.4249], ["N", 0.1667, 0.3333, 0.4249], ["N", 0.3333, 0.6667, 0.4249], ["N", 0.3333, 0.1667, 0.4249], ["N", 0.5, 0.5, 0.4249], ["N", 0.6667, 0.8333, 0.4249], ["N", 0.5, 0.0, 0.4249], ["N", 0.6667, 0.3333, 0.4249], ["N", 0.8333, 0.6667, 0.4249], ["N", 0.8333, 0.1667, 0.4249], ["Ga", 0.0, 0.5, 0.3826], ["Ga", 0.1667, 0.8333, 0.3826], ["Ga", 0.0, 0.0, 0.3826], ["Ga", 0.1667, 0.3333, 0.3826], ["Ga", 0.3333, 0.6667, 0.3826], ["Ga", 0.3333, 0.1667, 0.3826], ["Ga", 0.5, 0.5, 0.3826], ["Ga", 0.6667, 0.8333, 0.3826], ["Ga", 0.5, 0.0, 0.3826], ["Ga", 0.6667, 0.3333, 0.3826], ["Ga", 0.8333, 0.6667, 0.3826], ["Ga", 0.8333, 0.1667, 0.3826], ["N", 0.1667, 0.6667, 0.3687], ["N", 0.3333, 1.0, 0.3687], ["N", 0.1667, 0.1667, 0.3687], ["N", 0.3333, 0.5, 0.3687], ["N", 0.5, 0.8333, 0.3687], ["N", 0.5, 0.3333, 0.3687], ["N", 0.6667, 0.6667, 0.3687], ["N", 0.8333, 1.0, 0.3687], ["N", 0.6667, 0.1667, 0.3687], ["N", 0.8333, 0.5, 0.3687], ["N", 0.0, 0.8333, 0.3687], ["N", 1.0, 0.3333, 0.3687], ["H", 0.3333, 1.0, 0.3466], ["H", 0.1667, 0.1667, 0.3466], ["H", 0.3333, 0.5, 0.3466], ["H", 0.5, 0.8333, 0.3466], ["H", 0.6667, 0.6667, 0.3466], ["H", 0.6667, 0.1667, 0.3466], ["H", 0.8333, 0.5, 0.3466], ["H", 0.0, 0.8333, 0.3466], ["H", 1.0, 0.3333, 0.3466], ["Ga", 0.998, 0.4973, 0.0], ["Ga", 0.168, 0.8305, 0.0015], ["Ga", 0.9989, 0.9988, 0.0014], ["Ga", 0.1654, 0.334, 0.999], ["Ga", 0.3316, 0.6625, 0.001], ["Ga", 0.3333, 0.1633, 0.9997], ["Ga", 0.4987, 0.4983, 0.9964], ["Ga", 0.6654, 0.8315, 0.001], ["Ga", 0.4983, 0.9958, 0.0011], ["Ga", 0.6634, 0.3301, 0.9999], ["Ga", 0.8337, 0.6652, 0.001], ["Ga", 0.8325, 0.1646, 0.0008], ["N", 0.1648, 0.6638, 0.0145], ["N", 0.3326, 0.9966, 0.0145], ["N", 0.1671, 0.167, 0.0128], ["N", 0.334, 0.4977, 0.0134], ["N", 0.4979, 0.8296, 0.0145], ["N", 0.4977, 0.3331, 0.0133], ["N", 0.6656, 0.664, 0.0134], ["N", 0.8331, 0.9981, 0.0145], ["N", 0.6646, 0.1637, 0.0141], ["N", 0.8308, 0.4967, 0.0134], ["N", 0.002, 0.8323, 0.0144], ["N", 0.9977, 0.3305, 0.014], ["Ga", 0.1665, 0.6661, 0.0565], ["Ga", 0.3334, 0.9999, 0.0565], ["Ga", 0.1673, 0.1675, 0.0557], ["Ga", 0.3342, 0.4995, 0.0556], ["Ga", 0.4997, 0.8327, 0.0565], ["Ga", 0.4998, 0.3342, 0.0555], ["Ga", 0.6657, 0.6655, 0.0557], ["Ga", 0.8332, 0.9998, 0.0565], ["Ga", 0.6665, 0.1666, 0.0563], ["Ga", 0.833, 0.4993, 0.056], ["Ga", 0.0003, 0.8331, 0.0566], ["Ga", 0.0001, 0.333, 0.0561], ["N", 0.0, 0.5, 0.0701], ["N", 0.1667, 0.8333, 0.0701], ["N", 0.0, 0.0, 0.0701], ["N", 0.1667, 0.3333, 0.0701], ["N", 0.3333, 0.6667, 0.0701], ["N", 0.3333, 0.1667, 0.0701], ["N", 0.5, 0.5, 0.0701], ["N", 0.6667, 0.8333, 0.0701], ["N", 0.5, 0.0, 0.0701], ["N", 0.6667, 0.3333, 0.0701], ["N", 0.8333, 0.6667, 0.0701], ["N", 0.8333, 0.1667, 0.0701], ["Ga", 0.0, 0.5, 0.1125], ["Ga", 0.1667, 0.8333, 0.1125], ["Ga", 0.0, 0.0, 0.1125], ["Ga", 0.1667, 0.3333, 0.1125], ["Ga", 0.3333, 0.6667, 0.1125], ["Ga", 0.3333, 0.1667, 0.1125], ["Ga", 0.5, 0.5, 0.1125], ["Ga", 0.6667, 0.8333, 0.1125], ["Ga", 0.5, 0.0, 0.1125], ["Ga", 0.6667, 0.3333, 0.1125], ["Ga", 0.8333, 0.6667, 0.1125], ["Ga", 0.8333, 0.1667, 0.1125], ["N", 0.1667, 0.6667, 0.1263], ["N", 0.3333, 1.0, 0.1263], ["N", 0.1667, 0.1667, 0.1263], ["N", 0.3333, 0.5, 0.1263], ["N", 0.5, 0.8333, 0.1263], ["N", 0.5, 0.3333, 0.1263], ["N", 0.6667, 0.6667, 0.1263], ["N", 0.8333, 1.0, 0.1263], ["N", 0.6667, 0.1667, 0.1263], ["N", 0.8333, 0.5, 0.1263], ["N", 0.0, 0.8333, 0.1263], ["N", 1.0, 0.3333, 0.1263], ["Ga", 0.1667, 0.6667, 0.1687], ["Ga", 0.3333, 1.0, 0.1687], ["Ga", 0.1667, 0.1667, 0.1687], ["Ga", 0.3333, 0.5, 0.1687], ["Ga", 0.5, 0.8333, 0.1687], ["Ga", 0.5, 0.3333, 0.1687], ["Ga", 0.6667, 0.6667, 0.1687], ["Ga", 0.8333, 1.0, 0.1687], ["Ga", 0.6667, 0.1667, 0.1687], ["Ga", 0.8333, 0.5, 0.1687], ["Ga", 0.0, 0.8333, 0.1687], ["Ga", 1.0, 0.3333, 0.1687], ["N", 0.0, 0.5, 0.1826], ["N", 0.1667, 0.8333, 0.1826], ["N", 0.0, 0.0, 0.1826], ["N", 0.1667, 0.3333, 0.1826], ["N", 0.3333, 0.6667, 0.1826], ["N", 0.3333, 0.1667, 0.1826], ["N", 0.5, 0.5, 0.1826], ["N", 0.6667, 0.8333, 0.1826], ["N", 0.5, 0.0, 0.1826], ["N", 0.6667, 0.3333, 0.1826], ["N", 0.8333, 0.6667, 0.1826], ["N", 0.8333, 0.1667, 0.1826], ["Ga", 0.0, 0.5, 0.2249], ["Ga", 0.1667, 0.8333, 0.2249], ["Ga", 0.0, 0.0, 0.2249], ["Ga", 0.1667, 0.3333, 0.2249], ["Ga", 0.3333, 0.6667, 0.2249], ["Ga", 0.3333, 0.1667, 0.2249], ["Ga", 0.5, 0.5, 0.2249], ["Ga", 0.6667, 0.8333, 0.2249], ["Ga", 0.5, 0.0, 0.2249], ["Ga", 0.6667, 0.3333, 0.2249], ["Ga", 0.8333, 0.6667, 0.2249], ["Ga", 0.8333, 0.1667, 0.2249], ["N", 0.1667, 0.6667, 0.2388], ["N", 0.3333, 1.0, 0.2388], ["N", 0.1667, 0.1667, 0.2388], ["N", 0.3333, 0.5, 0.2388], ["N", 0.5, 0.8333, 0.2388], ["N", 0.5, 0.3333, 0.2388], ["N", 0.6667, 0.6667, 0.2388], ["N", 0.8333, 1.0, 0.2388], ["N", 0.6667, 0.1667, 0.2388], ["N", 0.8333, 0.5, 0.2388], ["N", 0.0, 0.8333, 0.2388], ["N", 1.0, 0.3333, 0.2388], ["H", 0.3333, 1.0, 0.2609], ["H", 0.1667, 0.1667, 0.2609], ["H", 0.3333, 0.5, 0.2609], ["H", 0.5, 0.8333, 0.2609], ["H", 0.6667, 0.6667, 0.2609], ["H", 0.6667, 0.1667, 0.2609], ["H", 0.8333, 0.5, 0.2609], ["H", 0.0, 0.8333, 0.2609], ["H", 1.0, 0.3333, 0.2609], ["Ta", 0.3082, 0.5137, 0.6685], ["O", 0.0009, 0.3733, 0.9068], ["Ta", 0.5001, 0.1814, 0.9362], ["O", 0.98, 0.6055, 0.7014], ["Mg", 0.5054, 0.8641, 0.6705], ["O", 0.2317, 0.3235, 0.8459], ["O", 0.4869, 0.6906, 0.6919], ["Mg", 0.2488, 0.866, 0.7873], ["O", 0.7573, 0.9473, 0.9085], ["O", 0.3284, 0.8389, 0.6901], ["O", 0.0014, 0.995, 0.6482], ["O", 0.8332, 0.3293, 0.6947], ["Ta", 0.3233, 0.8081, 0.9344], ["Ta", 0.233, 0.9779, 0.8764], ["Ta", 0.15, 0.717, 0.6739], ["Ta", 0.9806, 0.9052, 0.8206], ["Ta", 0.8054, 0.2685, 0.8229], ["O", 0.933, 0.481, 0.8168], ["Mg", 0.6791, 0.8948, 0.8261], ["O", 0.9046, 0.7197, 0.8388], ["O", 0.1825, 0.2415, 0.7605], ["O", 0.8809, 0.7716, 0.9083], ["O", 0.8108, 0.1344, 0.9613], ["O", 0.7896, 0.6527, 0.6474], ["O", 0.5142, 0.5176, 0.9574], ["O", 0.197, 0.5248, 0.7472], ["O", 0.3004, 0.1541, 0.6471], ["O", 0.0113, 0.4981, 0.9608], ["O", 0.9035, 0.5663, 0.8771], ["O", 0.0809, 0.8402, 0.6942], ["O", 0.8515, 0.6903, 0.961], ["O", 0.353, 0.9693, 0.909], ["Mg", 0.8418, 0.9927, 0.6715], ["O", 0.7279, 0.0814, 0.806], ["Ta", 0.7703, 0.6395, 0.8721], ["O", 0.4398, 0.8072, 0.7433], ["O", 0.4852, 0.8141, 0.9154], ["O", 0.5347, 0.3322, 0.7482], ["Ta", 0.7205, 0.1811, 0.6692], ["O", 0.623, 0.1173, 0.9155], ["Mg", 0.6383, 0.5198, 0.7374], ["O", 0.0115, 0.5746, 0.6464], ["O", 0.2391, 0.4649, 0.7991], ["Mg", 0.682, 0.6824, 0.9423], ["O", 0.6661, 0.5335, 0.6952], ["O", 0.0149, 0.9318, 0.7431], ["O", 0.3484, 0.1369, 0.961], ["O", 0.8256, 0.8913, 0.8016], ["O", 0.323, 0.6828, 0.6462], ["O", 0.1393, 0.5337, 0.8575], ["Ta", 0.5743, 0.7782, 0.8822], ["Ta", 0.0132, 0.8446, 0.9409], ["O", 0.1866, 0.3651, 0.646], ["Ta", 0.177, 0.1049, 0.7361], ["O", 0.6345, 0.4877, 0.8545], ["O", 0.6823, 0.0244, 0.6909], ["O", 0.4844, 0.5404, 0.6481], ["Mg", 0.0106, 0.455, 0.7164], ["Mg", 0.9307, 0.9659, 0.8898], ["O", 0.3081, 0.6657, 0.961], ["O", 0.4463, 0.6579, 0.857], ["O", 0.0796, 0.9872, 0.8572], ["O", 0.177, 0.866, 0.6458], ["Mg", 0.7991, 0.8453, 0.7415], ["Mg", 0.8953, 0.0971, 0.7843], ["O", 0.6113, 0.629, 0.901], ["O", 0.0893, 0.1108, 0.6982], ["O", 0.2598, 0.4449, 0.9048], ["Mg", 0.3456, 0.6462, 0.8216], ["O", 0.6713, 0.8366, 0.6476], ["Ta", 0.0058, 0.7343, 0.7334], ["O", 0.742, 0.9764, 0.756], ["Mg", 0.5627, 0.0821, 0.8746], ["Mg", 0.5381, 0.2965, 0.8379], ["O", 0.9987, 0.9781, 0.9611], ["Ta", 0.0382, 0.6155, 0.8478], ["Ta", 0.2321, 0.2881, 0.8062], ["O", 0.0847, 0.8698, 0.7969], ["O", 0.1841, 0.6727, 0.8057], ["Ta", 0.0812, 0.501, 0.7817], ["O", 0.1627, 0.3587, 0.9599], ["O", 0.2976, 0.0722, 0.7616], ["O", 0.1864, 0.6656, 0.9137], ["O", 0.397, 0.1123, 0.8591], ["O", 0.1273, 0.9728, 0.9109], ["O", 0.0607, 0.1146, 0.8082], ["O", 0.983, 0.5521, 0.7548], ["Ta", 0.3868, 0.6159, 0.7301], ["O", 0.3937, 0.2711, 0.8051], ["O", 0.2977, 0.0854, 0.706], ["Ta", 0.4975, 0.1924, 0.7731], ["O", 0.753, 0.8108, 0.8603], ["O", 0.5163, 0.7966, 0.7996], ["O", 0.5434, 0.0351, 0.647], ["O", 0.7817, 0.8244, 0.6979], ["O", 0.6954, 0.3284, 0.6474], ["O", 0.477, 0.2936, 0.9108], ["Ta", 0.165, 0.0267, 0.6719], ["Ta", 0.1062, 0.3351, 0.8763], ["O", 0.6858, 0.2482, 0.8528], ["O", 0.4902, 0.9733, 0.9603], ["O", 0.0413, 0.1636, 0.89], ["O", 0.1665, 0.8273, 0.9588], ["O", 0.9435, 0.2687, 0.8465], ["O", 0.6483, 0.2851, 0.8], ["O", 0.3204, 0.4437, 0.7051], ["O", 0.1886, 0.811, 0.7466], ["O", 0.6615, 0.8385, 0.961], ["O", 0.8229, 0.6782, 0.747], ["Mg", 0.8148, 0.4966, 0.6722], ["O", 0.641, 0.3028, 0.9606], ["Ta", 0.6653, 0.675, 0.6733], ["Ta", 0.1296, 0.4754, 0.9352], ["Ta", 0.6779, 0.9991, 0.938], ["O", 0.5227, 0.605, 0.7487], ["O", 0.4456, 0.995, 0.7944], ["O", 0.9545, 0.3061, 0.784], ["Ta", 0.5659, 0.9413, 0.7719], ["Mg", 0.431, 0.4429, 0.9188], ["O", 0.5993, 0.9365, 0.8609], ["Mg", 0.3632, 0.9567, 0.7245], ["O", 0.1845, 0.8101, 0.8579], ["O", 0.8517, 0.1643, 0.6463], ["O", 0.5484, 0.0876, 0.7463], ["O", 0.1775, 0.5577, 0.6896]]}, "structure_after_r2scan": {"lattice_angstrom": [[9.567, 5.524, 0.0], [-9.567, 5.524, 0.0], [0.0, 0.0, 46.187]], "sites_fractional": [["Ga", 0.0026, 0.5118, 0.6085], ["Ga", 0.1694, 0.8396, 0.6061], ["Ga", 0.0003, 0.0011, 0.6078], ["Ga", 0.1666, 0.3367, 0.6062], ["Ga", 0.3338, 0.6727, 0.6061], ["Ga", 0.3322, 0.1691, 0.6078], ["Ga", 0.4988, 0.5058, 0.6077], ["Ga", 0.667, 0.8361, 0.6077], ["Ga", 0.5053, 0.0086, 0.6083], ["Ga", 0.6696, 0.335, 0.6083], ["Ga", 0.8304, 0.6683, 0.6077], ["Ga", 0.8376, 0.1704, 0.6057], ["N", 0.1686, 0.6731, 0.5928], ["N", 0.3379, 0.0063, 0.5935], ["N", 0.1653, 0.169, 0.5935], ["N", 0.3337, 0.5045, 0.5929], ["N", 0.5022, 0.8394, 0.5939], ["N", 0.5011, 0.3375, 0.5955], ["N", 0.6653, 0.6693, 0.5932], ["N", 0.8351, 0.0017, 0.5935], ["N", 0.6712, 0.1714, 0.5928], ["N", 0.8329, 0.5036, 0.5938], ["N", 0.9986, 0.8339, 0.5938], ["N", 0.0017, 0.3424, 0.5942], ["Ga", 0.1667, 0.6672, 0.551], ["Ga", 0.3346, 0.001, 0.5514], ["Ga", 0.1663, 0.1666, 0.5513], ["Ga", 0.3338, 0.5008, 0.551], ["Ga", 0.5006, 0.8346, 0.5516], ["Ga", 0.5004, 0.334, 0.5521], ["Ga", 0.6665, 0.667, 0.5513], ["Ga", 0.8336, 0.9997, 0.5513], ["Ga", 0.6669, 0.1672, 0.5511], ["Ga", 0.8333, 0.5004, 0.5517], ["Ga", 0.9993, 0.833, 0.5514], ["Ga", 0.0003, 0.3353, 0.5515], ["N", 0.0, 0.5, 0.5374], ["N", 0.1667, 0.8333, 0.5374], ["N", 0.0, 0.0, 0.5374], ["N", 0.1667, 0.3333, 0.5374], ["N", 0.3333, 0.6667, 0.5374], ["N", 0.3333, 0.1667, 0.5374], ["N", 0.5, 0.5, 0.5374], ["N", 0.6667, 0.8333, 0.5374], ["N", 0.5, 0.0, 0.5374], ["N", 0.6667, 0.3333, 0.5374], ["N", 0.8333, 0.6667, 0.5374], ["N", 0.8333, 0.1667, 0.5374], ["Ga", 0.0, 0.5, 0.495], ["Ga", 0.1667, 0.8333, 0.495], ["Ga", 0.0, 0.0, 0.495], ["Ga", 0.1667, 0.3333, 0.495], ["Ga", 0.3333, 0.6667, 0.495], ["Ga", 0.3333, 0.1667, 0.495], ["Ga", 0.5, 0.5, 0.495], ["Ga", 0.6667, 0.8333, 0.495], ["Ga", 0.5, 0.0, 0.495], ["Ga", 0.6667, 0.3333, 0.495], ["Ga", 0.8333, 0.6667, 0.495], ["Ga", 0.8333, 0.1667, 0.495], ["N", 0.1667, 0.6667, 0.4812], ["N", 0.3333, 1.0, 0.4812], ["N", 0.1667, 0.1667, 0.4812], ["N", 0.3333, 0.5, 0.4812], ["N", 0.5, 0.8333, 0.4812], ["N", 0.5, 0.3333, 0.4812], ["N", 0.6667, 0.6667, 0.4812], ["N", 0.8333, 1.0, 0.4812], ["N", 0.6667, 0.1667, 0.4812], ["N", 0.8333, 0.5, 0.4812], ["N", 0.0, 0.8333, 0.4812], ["N", 1.0, 0.3333, 0.4812], ["Ga", 0.1667, 0.6667, 0.4388], ["Ga", 0.3333, 1.0, 0.4388], ["Ga", 0.1667, 0.1667, 0.4388], ["Ga", 0.3333, 0.5, 0.4388], ["Ga", 0.5, 0.8333, 0.4388], ["Ga", 0.5, 0.3333, 0.4388], ["Ga", 0.6667, 0.6667, 0.4388], ["Ga", 0.8333, 1.0, 0.4388], ["Ga", 0.6667, 0.1667, 0.4388], ["Ga", 0.8333, 0.5, 0.4388], ["Ga", 0.0, 0.8333, 0.4388], ["Ga", 1.0, 0.3333, 0.4388], ["N", 0.0, 0.5, 0.4249], ["N", 0.1667, 0.8333, 0.4249], ["N", 0.0, 0.0, 0.4249], ["N", 0.1667, 0.3333, 0.4249], ["N", 0.3333, 0.6667, 0.4249], ["N", 0.3333, 0.1667, 0.4249], ["N", 0.5, 0.5, 0.4249], ["N", 0.6667, 0.8333, 0.4249], ["N", 0.5, 0.0, 0.4249], ["N", 0.6667, 0.3333, 0.4249], ["N", 0.8333, 0.6667, 0.4249], ["N", 0.8333, 0.1667, 0.4249], ["Ga", 0.0, 0.5, 0.3826], ["Ga", 0.1667, 0.8333, 0.3826], ["Ga", 0.0, 0.0, 0.3826], ["Ga", 0.1667, 0.3333, 0.3826], ["Ga", 0.3333, 0.6667, 0.3826], ["Ga", 0.3333, 0.1667, 0.3826], ["Ga", 0.5, 0.5, 0.3826], ["Ga", 0.6667, 0.8333, 0.3826], ["Ga", 0.5, 0.0, 0.3826], ["Ga", 0.6667, 0.3333, 0.3826], ["Ga", 0.8333, 0.6667, 0.3826], ["Ga", 0.8333, 0.1667, 0.3826], ["N", 0.1667, 0.6667, 0.3687], ["N", 0.3333, 1.0, 0.3687], ["N", 0.1667, 0.1667, 0.3687], ["N", 0.3333, 0.5, 0.3687], ["N", 0.5, 0.8333, 0.3687], ["N", 0.5, 0.3333, 0.3687], ["N", 0.6667, 0.6667, 0.3687], ["N", 0.8333, 1.0, 0.3687], ["N", 0.6667, 0.1667, 0.3687], ["N", 0.8333, 0.5, 0.3687], ["N", 0.0, 0.8333, 0.3687], ["N", 1.0, 0.3333, 0.3687], ["H", 0.3333, 1.0, 0.3466], ["H", 0.1667, 0.1667, 0.3466], ["H", 0.3333, 0.5, 0.3466], ["H", 0.5, 0.8333, 0.3466], ["H", 0.6667, 0.6667, 0.3466], ["H", 0.6667, 0.1667, 0.3466], ["H", 0.8333, 0.5, 0.3466], ["H", 0.0, 0.8333, 0.3466], ["H", 1.0, 0.3333, 0.3466], ["Ga", 0.9983, 0.4953, 0.9998], ["Ga", 0.1681, 0.8288, 0.0015], ["Ga", 0.9992, 0.9971, 0.001], ["Ga", 0.1657, 0.3325, 0.999], ["Ga", 0.332, 0.661, 0.0012], ["Ga", 0.334, 0.1617, 0.9996], ["Ga", 0.4987, 0.4966, 0.9966], ["Ga", 0.6655, 0.8297, 0.0011], ["Ga", 0.4982, 0.9939, 0.001], ["Ga", 0.6635, 0.3284, 0.9998], ["Ga", 0.8336, 0.6634, 0.0013], ["Ga", 0.8321, 0.1626, 0.0006], ["N", 0.1648, 0.6621, 0.0145], ["N", 0.3328, 0.9948, 0.0145], ["N", 0.1674, 0.1653, 0.0126], ["N", 0.3341, 0.4962, 0.0135], ["N", 0.4983, 0.8283, 0.0146], ["N", 0.4981, 0.3313, 0.0132], ["N", 0.6657, 0.6626, 0.0136], ["N", 0.8336, 0.9966, 0.0144], ["N", 0.6646, 0.162, 0.014], ["N", 0.8312, 0.495, 0.0134], ["N", 0.0024, 0.8311, 0.0144], ["N", 0.9977, 0.3286, 0.0139], ["Ga", 0.1664, 0.666, 0.0564], ["Ga", 0.3334, 0.9997, 0.0565], ["Ga", 0.1673, 0.1673, 0.0556], ["Ga", 0.3341, 0.4993, 0.0557], ["Ga", 0.4997, 0.8327, 0.0565], ["Ga", 0.4998, 0.3339, 0.0554], ["Ga", 0.6657, 0.6654, 0.0558], ["Ga", 0.8333, 0.9997, 0.0564], ["Ga", 0.6665, 0.1663, 0.0562], ["Ga", 0.833, 0.499, 0.0559], ["Ga", 0.0004, 0.8331, 0.0565], ["Ga", 1.0, 0.3328, 0.056], ["N", 0.0, 0.5, 0.0701], ["N", 0.1667, 0.8333, 0.0701], ["N", 0.0, 0.0, 0.0701], ["N", 0.1667, 0.3333, 0.0701], ["N", 0.3333, 0.6667, 0.0701], ["N", 0.3333, 0.1667, 0.0701], ["N", 0.5, 0.5, 0.0701], ["N", 0.6667, 0.8333, 0.0701], ["N", 0.5, 0.0, 0.0701], ["N", 0.6667, 0.3333, 0.0701], ["N", 0.8333, 0.6667, 0.0701], ["N", 0.8333, 0.1667, 0.0701], ["Ga", 0.0, 0.5, 0.1125], ["Ga", 0.1667, 0.8333, 0.1125], ["Ga", 0.0, 0.0, 0.1125], ["Ga", 0.1667, 0.3333, 0.1125], ["Ga", 0.3333, 0.6667, 0.1125], ["Ga", 0.3333, 0.1667, 0.1125], ["Ga", 0.5, 0.5, 0.1125], ["Ga", 0.6667, 0.8333, 0.1125], ["Ga", 0.5, 0.0, 0.1125], ["Ga", 0.6667, 0.3333, 0.1125], ["Ga", 0.8333, 0.6667, 0.1125], ["Ga", 0.8333, 0.1667, 0.1125], ["N", 0.1667, 0.6667, 0.1263], ["N", 0.3333, 1.0, 0.1263], ["N", 0.1667, 0.1667, 0.1263], ["N", 0.3333, 0.5, 0.1263], ["N", 0.5, 0.8333, 0.1263], ["N", 0.5, 0.3333, 0.1263], ["N", 0.6667, 0.6667, 0.1263], ["N", 0.8333, 1.0, 0.1263], ["N", 0.6667, 0.1667, 0.1263], ["N", 0.8333, 0.5, 0.1263], ["N", 0.0, 0.8333, 0.1263], ["N", 1.0, 0.3333, 0.1263], ["Ga", 0.1667, 0.6667, 0.1687], ["Ga", 0.3333, 1.0, 0.1687], ["Ga", 0.1667, 0.1667, 0.1687], ["Ga", 0.3333, 0.5, 0.1687], ["Ga", 0.5, 0.8333, 0.1687], ["Ga", 0.5, 0.3333, 0.1687], ["Ga", 0.6667, 0.6667, 0.1687], ["Ga", 0.8333, 1.0, 0.1687], ["Ga", 0.6667, 0.1667, 0.1687], ["Ga", 0.8333, 0.5, 0.1687], ["Ga", 0.0, 0.8333, 0.1687], ["Ga", 1.0, 0.3333, 0.1687], ["N", 0.0, 0.5, 0.1826], ["N", 0.1667, 0.8333, 0.1826], ["N", 0.0, 0.0, 0.1826], ["N", 0.1667, 0.3333, 0.1826], ["N", 0.3333, 0.6667, 0.1826], ["N", 0.3333, 0.1667, 0.1826], ["N", 0.5, 0.5, 0.1826], ["N", 0.6667, 0.8333, 0.1826], ["N", 0.5, 0.0, 0.1826], ["N", 0.6667, 0.3333, 0.1826], ["N", 0.8333, 0.6667, 0.1826], ["N", 0.8333, 0.1667, 0.1826], ["Ga", 0.0, 0.5, 0.2249], ["Ga", 0.1667, 0.8333, 0.2249], ["Ga", 0.0, 0.0, 0.2249], ["Ga", 0.1667, 0.3333, 0.2249], ["Ga", 0.3333, 0.6667, 0.2249], ["Ga", 0.3333, 0.1667, 0.2249], ["Ga", 0.5, 0.5, 0.2249], ["Ga", 0.6667, 0.8333, 0.2249], ["Ga", 0.5, 0.0, 0.2249], ["Ga", 0.6667, 0.3333, 0.2249], ["Ga", 0.8333, 0.6667, 0.2249], ["Ga", 0.8333, 0.1667, 0.2249], ["N", 0.1667, 0.6667, 0.2388], ["N", 0.3333, 1.0, 0.2388], ["N", 0.1667, 0.1667, 0.2388], ["N", 0.3333, 0.5, 0.2388], ["N", 0.5, 0.8333, 0.2388], ["N", 0.5, 0.3333, 0.2388], ["N", 0.6667, 0.6667, 0.2388], ["N", 0.8333, 1.0, 0.2388], ["N", 0.6667, 0.1667, 0.2388], ["N", 0.8333, 0.5, 0.2388], ["N", 0.0, 0.8333, 0.2388], ["N", 1.0, 0.3333, 0.2388], ["H", 0.3333, 1.0, 0.2609], ["H", 0.1667, 0.1667, 0.2609], ["H", 0.3333, 0.5, 0.2609], ["H", 0.5, 0.8333, 0.2609], ["H", 0.6667, 0.6667, 0.2609], ["H", 0.6667, 0.1667, 0.2609], ["H", 0.8333, 0.5, 0.2609], ["H", 0.0, 0.8333, 0.2609], ["H", 1.0, 0.3333, 0.2609], ["Ta", 0.3073, 0.5073, 0.6683], ["O", 0.9984, 0.3639, 0.907], ["Ta", 0.501, 0.1767, 0.9363], ["O", 0.9803, 0.5989, 0.702], ["Mg", 0.5058, 0.8578, 0.6708], ["O", 0.2298, 0.3149, 0.8458], ["O", 0.4854, 0.681, 0.6924], ["Mg", 0.2459, 0.8554, 0.7873], ["O", 0.7579, 0.9414, 0.9085], ["O", 0.3286, 0.8347, 0.69], ["O", 0.9999, 0.9893, 0.648], ["O", 0.8342, 0.3238, 0.6947], ["Ta", 0.323, 0.8023, 0.9345], ["Ta", 0.2324, 0.9701, 0.8763], ["Ta", 0.1493, 0.7119, 0.6745], ["Ta", 0.9792, 0.8951, 0.82], ["Ta", 0.8033, 0.2586, 0.823], ["O", 0.9315, 0.4705, 0.8171], ["Mg", 0.676, 0.8852, 0.8261], ["O", 0.9042, 0.7105, 0.8389], ["O", 0.1792, 0.234, 0.7607], ["O", 0.8771, 0.7619, 0.9086], ["O", 0.8072, 0.1281, 0.9613], ["O", 0.7889, 0.6467, 0.6472], ["O", 0.5147, 0.5134, 0.9576], ["O", 0.1906, 0.5124, 0.7471], ["O", 0.2989, 0.1489, 0.647], ["O", 0.0107, 0.4937, 0.9606], ["O", 0.9021, 0.5581, 0.8773], ["O", 0.0785, 0.8324, 0.6944], ["O", 0.8504, 0.6856, 0.9614], ["O", 0.3504, 0.9617, 0.9092], ["Mg", 0.8424, 0.9874, 0.6717], ["O", 0.726, 0.0715, 0.8063], ["Ta", 0.7695, 0.6305, 0.8721], ["O", 0.4366, 0.7939, 0.7436], ["O", 0.4857, 0.8093, 0.9155], ["O", 0.5386, 0.3223, 0.7476], ["Ta", 0.7208, 0.1759, 0.6692], ["O", 0.6211, 0.1103, 0.9153], ["Mg", 0.6366, 0.5117, 0.7374], ["O", 0.0132, 0.5704, 0.6466], ["O", 0.2343, 0.4557, 0.7993], ["Mg", 0.6819, 0.6772, 0.9421], ["O", 0.6651, 0.5273, 0.6952], ["O", 0.0149, 0.9257, 0.7432], ["O", 0.3497, 0.133, 0.9611], ["O", 0.8231, 0.8815, 0.8021], ["O", 0.3251, 0.6783, 0.6464], ["O", 0.1354, 0.5233, 0.8578], ["Ta", 0.5728, 0.7698, 0.8822], ["Ta", 0.0118, 0.838, 0.941], ["O", 0.1846, 0.3605, 0.6457], ["Ta", 0.1743, 0.0996, 0.7356], ["O", 0.6336, 0.48, 0.8543], ["O", 0.6836, 0.0191, 0.6908], ["O", 0.484, 0.5347, 0.6479], ["Mg", 0.0118, 0.4483, 0.7166], ["Mg", 0.9297, 0.9562, 0.8896], ["O", 0.3096, 0.6625, 0.9614], ["O", 0.444, 0.651, 0.857], ["O", 0.078, 0.9761, 0.8568], ["O", 0.1762, 0.8615, 0.646], ["Mg", 0.8014, 0.8408, 0.7408], ["Mg", 0.8926, 0.0879, 0.7845], ["O", 0.6086, 0.6212, 0.9012], ["O", 0.0835, 0.1011, 0.6981], ["O", 0.2576, 0.4372, 0.9048], ["Mg", 0.3432, 0.6376, 0.8216], ["O", 0.6708, 0.831, 0.6477], ["Ta", 0.0047, 0.7272, 0.7341], ["O", 0.7402, 0.9672, 0.7561], ["Mg", 0.5624, 0.0741, 0.8743], ["Mg", 0.5377, 0.2888, 0.8378], ["O", 0.9995, 0.9735, 0.9609], ["Ta", 0.0371, 0.6077, 0.848], ["Ta", 0.23, 0.2794, 0.8062], ["O", 0.0776, 0.8549, 0.7955], ["O", 0.1812, 0.664, 0.806], ["Ta", 0.0768, 0.4911, 0.7822], ["O", 0.1635, 0.3547, 0.9599], ["O", 0.2959, 0.0658, 0.7607], ["O", 0.1869, 0.6581, 0.9138], ["O", 0.396, 0.1034, 0.8587], ["O", 0.124, 0.9633, 0.9105], ["O", 0.06, 0.1047, 0.8083], ["O", 0.982, 0.5488, 0.7557], ["Ta", 0.381, 0.6029, 0.7302], ["O", 0.391, 0.261, 0.8048], ["O", 0.2947, 0.0796, 0.7053], ["Ta", 0.4949, 0.1834, 0.773], ["O", 0.7509, 0.8009, 0.8604], ["O", 0.5133, 0.7872, 0.7996], ["O", 0.543, 0.0301, 0.6472], ["O", 0.78, 0.8179, 0.6977], ["O", 0.6972, 0.324, 0.6473], ["O", 0.4774, 0.2882, 0.9109], ["Ta", 0.1636, 0.0197, 0.6715], ["Ta", 0.1033, 0.3256, 0.8763], ["O", 0.6855, 0.2411, 0.853], ["O", 0.489, 0.9687, 0.9602], ["O", 0.0404, 0.1539, 0.8898], ["O", 0.1656, 0.8214, 0.9589], ["O", 0.9416, 0.2585, 0.8466], ["O", 0.645, 0.2739, 0.8002], ["O", 0.3147, 0.4326, 0.7046], ["O", 0.1893, 0.8051, 0.7463], ["O", 0.6603, 0.8331, 0.9612], ["O", 0.8205, 0.6716, 0.7468], ["Mg", 0.8161, 0.4917, 0.6723], ["O", 0.6418, 0.2983, 0.9606], ["Ta", 0.6638, 0.6682, 0.6733], ["Ta", 0.128, 0.469, 0.9349], ["Ta", 0.6767, 0.9922, 0.9377], ["O", 0.5119, 0.5853, 0.7492], ["O", 0.4433, 0.9859, 0.794], ["O", 0.95, 0.2961, 0.784], ["Ta", 0.5629, 0.9304, 0.7715], ["Mg", 0.4299, 0.4368, 0.919], ["O", 0.5993, 0.9289, 0.861], ["Mg", 0.3602, 0.9529, 0.7243], ["O", 0.1848, 0.8005, 0.8587], ["O", 0.852, 0.1602, 0.6462], ["O", 0.5454, 0.0764, 0.7462], ["O", 0.1793, 0.5542, 0.6899]]}, "definitions": "The barrier for holes is the channel's valence edge less the insulator's, and that for electrons is the insulator's conduction edge less the channel's. By our own rule, the glass's valence edge passes over one filled level for every 20 anions, which in oxides usually puts it 0.2 to 0.7 eV under the highest, and with nitrogen can put it further. Its conduction edge passes over up to as many empty levels that are spread over fewer than ten atoms.", "run_times": ["r²SCAN and HSE06 on the channel's crystal (4 atoms): 11 s on 16 vCPUs (Intel Xeon).", "melt, quench and vibrations of the glass with PET-MAD, 6 runs (107 atoms): 2,184 to 2,443 s each on 4 vCPUs (AMD EPYC).", "r²SCAN relaxation of the glass in the DFT code, 6 runs (107 atoms): 145 to 549 s each on 16 vCPUs (AMD EPYC, Intel Xeon).", "levels of the glass in the DFT code, once with HSE06 and twice with dielectric-dependent PBE0, 6 runs (107 atoms): 219 to 254 s each on 16 vCPUs (AMD EPYC).", "melt and quench of the insulator on the channel with PET-MAD, 10 runs (293 atoms): 754 to 2,366 s each on 16 vCPUs (AMD EPYC, Intel Xeon).", "r²SCAN relaxation of the stack in the DFT code, 10 runs (383 atoms): 491 to 1,265 s each on 16 vCPUs (AMD EPYC, Intel Xeon)."]}